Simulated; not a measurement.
{"formula": "La2O3", "space_group": "Ia-3", "property": "a dopant's or impurity's charge states, levels and formation energy", "of": {"defect": "interstitial As"}, "series": ["Guests between the atoms in La2O3 (Ia-3)", "As between the atoms in different crystals"], "results": {"r²SCAN": {"method": {"name": "r²SCAN supercell at one k-point, searched from several starting structures in PBEsol, corrected for its size, and set against HSE06's band edges, with the energies of the states that are stable or nearly so from a larger supercell of 160 atoms", "program": "VASP 6.6.1 for the supercells and the alignment of the band edges, and our DFT code for the host's permittivities, gap in HSE06 and competing phases, with our own scripts for the search, the relaxations and the size correction", "known_error": "As it's run here, against 10 measured levels of interstitials (all in Si or Ge), this method was 0.08 eV off on average, or 7% of the gap (18% at worst), where guessing mid-gap is 27% off. Any that it didn't find in the gap (2) count as at its edge. That passed our mark. The tests of the method as it's run here weren't blind: the calculation, and our rules for which values count, were refined after results on those cases had been seen, though nothing was fitted to them. Formation energies were checked only for 8 interstitial 3d metals in Si, and were 0.43 eV (16%) from measured ones on average, and mostly too low.", "formation_energies": "They are VASP's, all lowered by 0.07 eV, which is our DFT code's difference from it on single points at a charge of +3, each with its own elements. That is because VASP's PAW files here are lighter."}, "values": {"host_band_gap_in_HSE06_eV": 4.92, "stable_charges": [5, 3, 1, -1, -3], "transition_levels": [{"charges": "+5/+3", "above_valence_band_eV": 1.1, "below_conduction_band_eV": 3.83}, {"charges": "+3/+1", "above_valence_band_eV": 2.65, "below_conduction_band_eV": 2.28}, {"charges": "+1/-1", "above_valence_band_eV": 2.93, "below_conduction_band_eV": 2.0}, {"charges": "-1/-3", "above_valence_band_eV": 3.5, "below_conduction_band_eV": 1.43}], "formation_energy_with_fermi_level_at_valence_band_top_eV": {"+5": -7.31, "+4": -5.36, "+3": -5.11, "+2": -1.91, "+1": 0.19, "0": 3.36, "-1": 6.04, "-2": 9.73, "-3": 13.04}, "formation_energy_with_fermi_level_in_mid_gap_eV": 2.28, "growth_for_these_energies": {"favours_the_defect": "most", "chemical_potentials_from_elements_at_0_K_eV": {"As": 0.0}, "in_equilibrium_with": ["elemental As"]}, "capture_of_a_carrier": {"charge_before": -1, "captures": "hole", "zero_phonon_line_eV": 2.69, "relaxation_energy_eV": 1.3, "mean_phonon_energy_meV": null, "huang_rhys_factor": null, "classical_barrier_to_nonradiative_capture_eV": null, "emission_peak_if_radiative_eV": 1.38, "emission_width_at_300_K_eV": null}}, "bader_charges": {"method": "Bader's partition of r²SCAN's density in our DFT code, on VASP's structures and spins, in units of e. They are usually much smaller than formal charges.", "by_the_cell's_charge": {"+5": {"guest": 2.74, "nearest_neighbours": [{"element": "O", "count": 4, "mean_charge": -1.28, "in_the_perfect_crystal": -1.4}]}, "+3": {"guest": 1.62, "nearest_neighbours": [{"element": "O", "count": 3, "mean_charge": -1.31, "in_the_perfect_crystal": -1.4}]}, "+1": {"guest": 0.46, "nearest_neighbours": [{"element": "O", "count": 2, "mean_charge": -1.29, "in_the_perfect_crystal": -1.4}]}, "−1": {"guest": -0.63, "nearest_neighbours": [{"element": "O", "count": 1, "mean_charge": -1.29, "in_the_perfect_crystal": -1.4}]}, "−3": {"guest": -1.56, "nearest_neighbours": [{"element": "La", "count": 3, "mean_charge": 1.93, "in_the_perfect_crystal": 2.1}, {"element": "O", "count": 2, "mean_charge": -1.38, "in_the_perfect_crystal": -1.4}]}}}, "second_code": {"method": "Our DFT code repeated the stable states in r²SCAN as single points on VASP's structures and spins, with its own PAW files and its own energies of the elements. It then searched each for a lower electronic state, with the spin free and the atoms held. The structures, the band edges, any change in a larger supercell and any hydrogen-like estimate are taken from the first calculation, so those aren't checked.", "levels_above_valence_band": {"(+5/+3)": {"VASP_eV": 1.1, "dft_eV": 1.14, "difference_as_percent_of_the_gap": 0.9}, "(+3/+1)": {"VASP_eV": 2.65, "dft_eV": 2.68, "difference_as_percent_of_the_gap": 0.5}, "(+1/−1)": {"VASP_eV": 2.93, "dft_eV": 2.93, "difference_as_percent_of_the_gap": 0.1}, "(−1/−3)": {"VASP_eV": 3.5, "dft_eV": 3.48, "difference_as_percent_of_the_gap": -0.4}}, "formation_energy_from_the_elements_in_mid_gap": {"VASP_eV": 2.34, "dft_eV": 2.28, "difference_as_percent": -2.9}, "search_by_charge": {"+5": "It found no state more than 0.05 eV lower.", "+3": "It found no state more than 0.05 eV lower.", "+1": "It found no state more than 0.05 eV lower.", "−1": "It found no state more than 0.05 eV lower.", "−3": "It found no state more than 0.05 eV lower."}}, "g0w0": {"method": "Our DFT code ran G₀W₀ from r²SCAN, without spin–orbit coupling, on the host's own cell, with a k-mesh of 2×2×2, and on the defect's closed shells, with the supercell's 80 sites and one k-point. A closed shell's quasiparticle gives the level with the atoms held, and our own code corrects that for the cell's size, taking its charge as a point. VASP's energy of the relaxation that follows is added where an electron leaves, and subtracted where one arrives. A level that takes several electrons at once is the mean of its steps. These levels weren't converged in the cell's size or checked against measurements, and a d or f level can depend strongly on the functional from which G₀W₀ starts.", "host's_gap_eV": 5.26, "levels": {"(+5/+3)": {"r²SCAN's_level_as_percent_of_HSE06's_gap": 22, "no_value_in_G₀W₀": "Some of the charge went to a band."}, "(+3/+1)": {"r²SCAN's_level_as_percent_of_HSE06's_gap": 54, "G₀W₀'s_level_above_its_valence_band_eV": 2.9, "as_percent_of_its_gap": 55, "steps": [{"from_charge": 3, "to_charge": 2, "G₀W₀'s_level_with_the_atoms_held_eV": 4.85, "r²SCAN's_relaxation_energy_eV": 1.33, "change_in_a_larger_supercell_eV": 0.01}, {"from_charge": 1, "to_charge": 2, "G₀W₀'s_level_with_the_atoms_held_eV": 1.4, "r²SCAN's_relaxation_energy_eV": 0.9, "change_in_a_larger_supercell_eV": -0.03}]}, "(+1/−1)": {"r²SCAN's_level_as_percent_of_HSE06's_gap": 59, "G₀W₀'s_level_above_its_valence_band_eV": 3.21, "as_percent_of_its_gap": 61, "steps": [{"from_charge": 1, "to_charge": 0, "G₀W₀'s_level_with_the_atoms_held_eV": 5.36, "r²SCAN's_relaxation_energy_eV": 1.77, "change_in_a_larger_supercell_eV": -0.02}, {"from_charge": -1, "to_charge": 0, "G₀W₀'s_level_with_the_atoms_held_eV": 1.47, "r²SCAN's_relaxation_energy_eV": 1.3, "change_in_a_larger_supercell_eV": 0.07}]}, "(−1/−3)": {"r²SCAN's_level_as_percent_of_HSE06's_gap": 71, "G₀W₀'s_level_above_its_valence_band_eV": 3.82, "as_percent_of_its_gap": 73, "steps": [{"from_charge": -1, "to_charge": -2, "G₀W₀'s_level_with_the_atoms_held_eV": 5.4, "r²SCAN's_relaxation_energy_eV": 1.25, "change_in_a_larger_supercell_eV": -0.07}, {"from_charge": -3, "to_charge": -2, "G₀W₀'s_level_with_the_atoms_held_eV": 2.79, "r²SCAN's_relaxation_energy_eV": 0.91, "change_in_a_larger_supercell_eV": -0.13}]}}}}, "HSE06": {"method": {"name": "HSE06 supercell at one k-point, with the atoms relaxed from where r²SCAN left them after a search in PBEsol, and corrected for its size, with r²SCAN's changes of energy in a larger supercell of 160 atoms", "program": "Our DFT code, after the semilocal runs in VASP 6.6.1, with our own scripts for the search, the relaxations and the size correction", "known_error": "As it's run here, against 9 measured levels of interstitials (all in Si or Ge), this method was 0.13 eV off on average, or 12% of the gap (28% at worst), where guessing mid-gap is 26% off. Any that it didn't find in the gap (2) count as at its edge. That missed our pass mark, since it lacked over a fifth of the levels. It gave no value for 1 more. The tests of the method as it's run here weren't blind: the calculation, and our rules for which values count, were refined after results on those cases had been seen, though nothing was fitted to them."}, "values": {"host_band_gap_eV": 4.94, "stable_charges": [5, 3, 1, -1, -3], "transition_levels": [{"charges": "+5/+3", "above_valence_band_eV": 1.38, "below_conduction_band_eV": 3.56}, {"charges": "+3/+1", "above_valence_band_eV": 2.7, "below_conduction_band_eV": 2.24}, {"charges": "+1/-1", "above_valence_band_eV": 3.02, "below_conduction_band_eV": 1.92}, {"charges": "-1/-3", "above_valence_band_eV": 3.59, "below_conduction_band_eV": 1.36}]}}, "DD-RSH-CAM": {"method": {"name": "DD-RSH-CAM supercell at one k-point, with the atoms relaxed from where r²SCAN left them after a search in PBEsol, and corrected for its size, with r²SCAN's changes of energy in a larger supercell of 160 atoms", "program": "Our DFT code, after the semilocal runs in VASP 6.6.1, with our own scripts for the search, the relaxations and the size correction", "known_error": "As it's run here, against 9 measured levels of interstitials (all in Si or Ge), this method was 0.23 eV off on average, or 20% of the gap (54% at worst), and mostly too high, where guessing mid-gap is 26% off. Any that it didn't find in the gap (2) count as at its edge. That missed our pass mark, since it lacked over a fifth of the levels. It gave no value for 1 more. The tests of the method as it's run here weren't blind: the calculation, and our rules for which values count, were refined after results on those cases had been seen, though nothing was fitted to them."}, "values": {"host_band_gap_eV": 6.22, "stable_charges": [5, 3, 1, -1, -3], "transition_levels": [{"charges": "+5/+3", "above_valence_band_eV": 2.57, "below_conduction_band_eV": 3.65}, {"charges": "+3/+1", "above_valence_band_eV": 3.67, "below_conduction_band_eV": 2.55}, {"charges": "+1/-1", "above_valence_band_eV": 3.95, "below_conduction_band_eV": 2.26}, {"charges": "-1/-3", "above_valence_band_eV": 4.52, "below_conduction_band_eV": 1.69}]}}}, "agreement": "The functionals r²SCAN, HSE06 and DD-RSH-CAM agree that this defect can turn positive (a donor level) or negative (an acceptor level), and that it is stable at a charge of +5, +3, +1, −1 and −3. A level counts here however deep it is, and needn't dope the crystal. Of the levels that can be compared, (+5/+3) differs most: r²SCAN, HSE06 and DD-RSH-CAM put it 22%, 28% and 41% of the way up their gaps, and differ by 19% of the gap. These results aren't independent: the hybrids start from r²SCAN's structures and spins, or from each other's, and try no other charge, and r²SCAN takes HSE06's band edges.", "formation_energy_from_the_elements_in_mid_gap": {"about": "The guest comes from its element at 0 K, and any atom that it replaces returns to its own, so no compound limits their chemical potentials. The Fermi level is in the middle of HSE06's gap, and each method has its own lowest charge there. The elements have r²SCAN's structures and magnetic orders in each method, but for weak moments and moves worth under 0.05 eV, and any change that r²SCAN found in a larger supercell is added in each. Unless it's noted otherwise, the r²SCAN and rev-vdW-DF2 values are VASP's, shifted by our DFT code's difference from it on single points in r²SCAN. The HSE06 value comes from the same code and supercells as its levels, with no dispersion forces. The rev-vdW-DF2 value comes from single points in VASP on r²SCAN's structures and spins, at each charge within 0.5 eV of the lowest in r²SCAN. HSE06's and rev-vdW-DF2's formation energies haven't been checked against measurements. The charge in mid-gap is +3 in r²SCAN, +3 in HSE06, +1 in rev-vdW-DF2.", "r²SCAN": {"program": "VASP, shifted towards our DFT code", "charge": 3, "energy_eV": 2.28}, "HSE06": {"program": "our DFT code", "charge": 3, "energy_eV": 2.2, "by_charge_with_fermi_level_at_valence_band_top_eV": {"+5": -7.99, "+3": -5.22, "+1": 0.19, "−1": 6.23, "−3": 13.41}}, "rev-vdW-DF2": {"program": "VASP, shifted towards our DFT code", "charge": 1, "energy_eV": 2.63}, "agreement": {"on_the_sign": "they agree", "spread_eV": 0.43, "spread_as_percent_of_the_mean_size": 18}}, "explaining_quantities": {"about": "These are for the first supercell, and the charges that came out stable, except those whose energy is only an estimate. Each functional relaxes from the last one's structure, and stops once it's predicted to gain under 8 meV more (16 in r²SCAN, after its first step), so distances may be a few hundredths of an Å off its own minimum, or still the last one's. One k-point can split bonds that should be equal, by as much as 6% for a soft centre in a narrow gap, and so a splitting of that size doesn't show a real distortion. A guest's move off its site may be false too. Orbitals are Kohn–Sham ones at the supercell's one k-point, which misses the band edges, and count from that functional's own valence-band top with no correction for the cell's charge, so they aren't transition levels. The nearest atoms needn't all be bonded.", "host_band_edges_on_r²SCAN's_structure_with_the_mean_potentials_aligned": {"r²SCAN": {"valence_band_top_eV": 0.0, "conduction_band_bottom_eV": 3.9}, "HSE06": {"valence_band_top_eV": -0.68, "conduction_band_bottom_eV": 4.25}}, "host_static_permittivity_in_r²SCAN_principal_values": [17.3, 17.3, 17.3], "r²SCAN": {"moments_and_shares": "within VASP's atomic spheres", "by_charge": {"+5": {"nearest_atoms_Å": {"O": [1.7, 1.7, 1.71, 1.71]}, "largest_move_of_a_host_atom_Å": 0.96, "the_cell's_moment_μB": 0, "highest_filled_orbital": {"eV": -0.16, "percent_on_the_guest": 0}, "lowest_empty_orbital": {"eV": 3.36, "percent_on_the_guest": 17}}, "+3": {"nearest_atoms_Å": {"O": [1.8, 1.8, 1.8], "La": [2.93]}, "largest_move_of_a_host_atom_Å": 1.07, "the_cell's_moment_μB": 0, "highest_filled_orbital": {"eV": -0.06, "percent_on_the_guest": 8}, "lowest_empty_orbital": {"eV": 3.95, "percent_on_the_guest": 4}}, "+1": {"nearest_atoms_Å": {"O": [1.86, 1.86, 2.84], "La": [2.93]}, "largest_move_of_a_host_atom_Å": 0.47, "the_cell's_moment_μB": 0, "highest_filled_orbital": {"eV": 1.44, "percent_on_the_guest": 39}, "lowest_empty_orbital": {"eV": 4.09, "percent_on_the_guest": 14}}, "-1": {"nearest_atoms_Å": {"O": [1.94, 2.9], "La": [2.83, 3.03]}, "largest_move_of_a_host_atom_Å": 2.73, "the_cell's_moment_μB": 0, "highest_filled_orbital": {"eV": 1.11, "percent_on_the_guest": 42}, "lowest_empty_orbital": {"eV": 3.73, "percent_on_the_guest": 21}}, "-3": {"nearest_atoms_Å": {"La": [2.7, 2.78, 2.82], "O": [2.92, 3.08, 3.32]}, "largest_move_of_a_host_atom_Å": 3.08, "the_cell's_moment_μB": 0, "highest_filled_orbital": {"eV": 2.0, "percent_on_the_guest": 43}, "lowest_empty_orbital": {"eV": 4.13, "percent_on_the_guest": 0}}}}, "HSE06": {"moments_and_shares": "Hirshfeld's and Voronoi's, in our DFT code", "by_charge": {"+5": {"nearest_atoms_Å": {"O": [1.69, 1.69, 1.69, 1.69]}, "largest_move_of_a_host_atom_Å": 0.99, "the_cell's_moment_μB": 0, "highest_filled_orbital": {"eV": -0.15, "percent_on_the_guest": 0}, "lowest_empty_orbital": {"eV": 4.51, "percent_on_the_guest": 6}}, "+3": {"nearest_atoms_Å": {"O": [1.77, 1.77, 1.77], "La": [2.9]}, "largest_move_of_a_host_atom_Å": 1.06, "the_cell's_moment_μB": 0, "highest_filled_orbital": {"eV": 0.05, "percent_on_the_guest": 16}, "lowest_empty_orbital": {"eV": 5.02, "percent_on_the_guest": 2}}, "+1": {"nearest_atoms_Å": {"O": [1.84, 1.84, 2.86], "La": [2.91]}, "largest_move_of_a_host_atom_Å": 0.47, "the_cell's_moment_μB": 0, "highest_filled_orbital": {"eV": 1.72, "percent_on_the_guest": 47}, "lowest_empty_orbital": {"eV": 5.16, "percent_on_the_guest": 10}}, "-1": {"nearest_atoms_Å": {"O": [1.92, 2.9], "La": [2.82, 3.02]}, "largest_move_of_a_host_atom_Å": 2.73, "the_cell's_moment_μB": 0, "highest_filled_orbital": {"eV": 1.4, "percent_on_the_guest": 51}, "lowest_empty_orbital": {"eV": 4.79, "percent_on_the_guest": 24}}, "-3": {"nearest_atoms_Å": {"La": [2.7, 2.75, 2.79, 3.34], "O": [2.9, 3.07, 3.29]}, "largest_move_of_a_host_atom_Å": 3.09, "the_cell's_moment_μB": 0, "highest_filled_orbital": {"eV": 2.32, "percent_on_the_guest": 52}, "lowest_empty_orbital": {"eV": 5.2, "percent_on_the_guest": 1}}}}, "DD-RSH-CAM": {"moments_and_shares": "Hirshfeld's and Voronoi's, in our DFT code", "by_charge": {"+5": {"nearest_atoms_Å": {"O": [1.67, 1.67, 1.67, 1.67]}, "largest_move_of_a_host_atom_Å": 1.01, "the_cell's_moment_μB": 0, "highest_filled_orbital": {"eV": -0.15, "percent_on_the_guest": 0}, "lowest_empty_orbital": {"eV": 5.86, "percent_on_the_guest": 3}}, "+3": {"nearest_atoms_Å": {"O": [1.75, 1.75, 1.75], "La": [2.88]}, "largest_move_of_a_host_atom_Å": 1.04, "the_cell's_moment_μB": 0, "highest_filled_orbital": {"eV": 0.24, "percent_on_the_guest": 24}, "lowest_empty_orbital": {"eV": 6.32, "percent_on_the_guest": 1}}, "+1": {"nearest_atoms_Å": {"O": [1.81, 1.81, 2.9], "La": [2.89]}, "largest_move_of_a_host_atom_Å": 0.53, "the_cell's_moment_μB": 0, "highest_filled_orbital": {"eV": 2.17, "percent_on_the_guest": 50}, "lowest_empty_orbital": {"eV": 6.5, "percent_on_the_guest": 3}}, "-1": {"nearest_atoms_Å": {"O": [1.89, 2.93], "La": [2.82, 3.02]}, "largest_move_of_a_host_atom_Å": 2.74, "the_cell's_moment_μB": 0, "highest_filled_orbital": {"eV": 1.83, "percent_on_the_guest": 55}, "lowest_empty_orbital": {"eV": 6.17, "percent_on_the_guest": 20}}, "-3": {"nearest_atoms_Å": {"La": [2.71, 2.78, 2.81, 3.35], "O": [2.9, 3.07, 3.29, 3.38]}, "largest_move_of_a_host_atom_Å": 3.09, "the_cell's_moment_μB": 0, "highest_filled_orbital": {"eV": 2.76, "percent_on_the_guest": 54}, "lowest_empty_orbital": {"eV": 6.48, "percent_on_the_guest": 1}}}}}, "structure": {"host": {"relaxed_in": "r²SCAN", "relaxed_by": "our DFT code", "cell": {"a": 11.379}, "sites": [["La", "8a", 0, 0, 0], ["La", "24d", 0.2789, 0, 0.25], ["O", "48e", 0.102, 0.1393, 0.6285]], "starting_structure": "a calculated one from the Materials Project"}, "defect_in_r²SCAN": {"supercell_vectors_Å": [[0.0, 0.0, -11.379], [0.0, 11.379, 0.0], [11.379, 0.0, 0.0]], "the_16_nearest_atoms_from_the_guest_by_charge_Å": {"+5": [["O", -0.87, -1.06, 1.02], ["O", -0.87, 1.05, -1.02], ["O", 0.98, -0.96, -1.01], ["O", 0.98, 0.96, 1.01], ["O", -1.99, 1.51, 1.59], ["O", -2.0, -1.51, -1.6], ["La", -3.12, 0.0, 0.0], ["La", 3.16, 0.0, 0.0], ["La", -0.47, -3.17, -0.37], ["La", -0.48, 3.17, 0.37], ["La", -0.53, -0.19, -3.19], ["La", -0.53, 0.2, 3.19], ["O", 1.09, -1.35, 4.0], ["O", 1.1, 1.35, -4.01], ["O", 3.81, -1.46, 1.7], ["O", 3.81, 1.47, -1.71]], "+3": [["O", -1.78, 0.19, 0.16], ["O", 0.15, -1.78, 0.19], ["O", 0.19, 0.16, -1.78], ["La", -1.69, -1.69, -1.69], ["La", -1.0, 1.85, 2.21], ["La", 2.21, -1.0, 1.85], ["La", 1.86, 2.21, -1.01], ["O", 0.41, 0.08, 3.12], ["O", 0.08, 3.12, 0.41], ["O", 3.12, 0.41, 0.07], ["O", -2.77, -2.65, 0.11], ["O", 0.11, -2.77, -2.65], ["O", -2.65, 0.11, -2.78], ["La", -3.57, -1.12, 1.81], ["La", 1.82, -3.58, -1.13], ["La", -1.12, 1.82, -3.58]], "+1": [["O", 0.57, -1.5, 0.93], ["O", -1.47, 0.67, 0.93], ["O", 1.52, 1.26, -2.04], ["La", -0.21, -0.19, 2.92], ["La", -0.12, 2.82, -0.82], ["La", 2.81, -0.44, -0.84], ["O", -1.66, 1.5, -2.27], ["O", 1.28, -1.87, -2.26], ["La", -0.29, -3.09, -0.8], ["La", -3.13, 0.03, -0.8], ["La", -0.21, -0.19, -3.23], ["O", -1.97, -1.7, -2.01], ["O", 1.28, 1.55, 3.49], ["O", 1.25, 3.85, 0.84], ["O", 3.96, 1.2, 0.41], ["O", -1.71, -1.93, 3.5]], "-1": [["O", 0.84, -1.21, -1.27], ["La", 2.82, -0.17, -0.15], ["O", -1.97, 1.38, 1.62], ["La", -0.83, -0.02, -2.92], ["La", -0.87, -0.27, 2.89], ["La", -0.9, 2.92, 0.08], ["La", -0.83, -2.94, -0.34], ["O", -2.12, 1.74, -1.56], ["O", -2.09, -1.89, 1.44], ["O", -2.32, -1.58, -1.85], ["La", -3.37, 0.02, 0.01], ["O", 3.55, 1.54, 1.28], ["O", 3.46, -1.6, 1.59], ["O", 3.47, 1.35, -1.84], ["La", 2.09, 2.46, 2.83], ["O", 0.82, -1.61, 3.96]], "-3": [["La", 2.47, -0.77, -0.75], ["La", -1.27, 2.46, -0.3], ["La", -1.23, -0.61, 2.46], ["O", 0.59, -1.99, -2.06], ["O", -2.57, 0.99, 1.39], ["O", -2.4, 1.2, -1.96], ["La", -0.95, -0.5, -3.2], ["La", 1.74, 1.87, 2.22], ["O", -2.34, -2.26, 0.94], ["O", 3.27, 0.98, 0.73], ["La", -0.99, -3.29, -0.81], ["La", -3.65, -0.43, -0.39], ["O", 0.45, 3.62, 1.12], ["O", 0.11, 0.99, 3.76], ["O", -2.56, -2.01, -2.23], ["O", 3.18, -2.12, 1.09]]}}}, "notes": {"on all the methods": ["Charges from +5 to −3 were calculated, in a supercell of 80 atoms whose images lie 11.4 Å apart. There, at one mean-value k-point, away from Γ, VASP relaxed 146 defect structures with PBEsol, and then, with r²SCAN, the best at each charge that the defect held. A relaxation stops, often at its first step in the second functional, once it is predicted to gain under 4 meV more in the first or 8 meV in the second (16 after its first step), and that gain is counted. One that runs out of steps may have up to 50 meV left. The size correction (after Kumagai and Oba) uses a static permittivity of 17.3. Of the structures in PBEsol, 84 began from random places, at charges of +5, +3, +1, 0, −1, −2 and −3, and six of these came to no usable end. Where PBEsol left other forms near the best there, the lowest few were relaxed in r²SCAN too. Last, 19 in PBEsol began from the best structure of a nearby charge. That stage, with its finds carried to nearby charges, lowered the first supercell's own state by 0.23 eV at −1, 1.12 eV at −2 and 1.75 eV at −3. Since the first supercell's size can decide between close structures, two more of them, at a charge of +5, were relaxed in r²SCAN in a larger one too. So was one that came of relaxing a winner's structure at a nearby charge in the first supercell, at a charge of +3. For the charge +5 such a structure lies 0.42 eV (8% of HSE06's gap) below the earlier choice there, and 0.16 eV below it in the first supercell. It takes that one's place in both cells. A structure that was replaced didn't go on to the hybrids, in which it could be the lower.", "Only its likeliest places and some random ones were calculated, so a lower one may have been missed.", "A guest that takes a host atom's site, and leaves that atom between the others, can count as this defect too, but the search often misses such forms. The values aren't compared with those of the two as separate defects, which may cost less.", "Only the nearest neighbours are listed, so longer bonds may be left out.", "Every value leaves out spin–orbit coupling, which in r²SCAN hardly changes the host's gap.", "The host was relaxed with its symmetry kept. On a coarser k-mesh that both codes took, VASP's gap with the supercell's PAW files differs from our DFT code's in HSE06 by +0.018 eV (+0.4%), and in DD-RSH-CAM by −0.001 eV (+0.0%).", "DD-RSH-CAM's share of exact exchange comes from the electronic permittivity in r²SCAN, and wasn't made self-consistent. Fitted to the screening in the random-phase approximation on r²SCAN's bands, its inverse range is 1.35 Å⁻¹.", "The search can still miss a lower structure. In 91 settled defects of a random sample, twelve further random starting structures at each charge that they held lowered the least energy at some Fermi level by over 0.1 eV in 11, in r²SCAN's first supercell. The median of those falls was 0.4 eV (17% of the gap), and the largest 1.9 eV. Counting unstable charges too, 27 of 424 states fell by over 0.1 eV. This record's values include no such further random structures.", "At a charge of −1, the stage with random starts replaced the search's earlier state, for a gain of under 0.5 eV. That earlier state didn't go on to any larger supercell or hybrid, where it could be the lower. ", "To scale any error here, 0.1 eV is 2% of this crystal's gap in HSE06. The tests and other runs of ours that the methods' notes cite mostly used earlier builds of the programs."], "on r²SCAN": ["Aligned by the mean electrostatic potential, HSE06's valence-band top lies 0.67 eV below r²SCAN's, and its conduction-band bottom 0.35 eV above r²SCAN's, whose gap is 3.90 eV with the supercell's settings. Unless it is said below, a deep level stays put while those edges move, so its depth changes by that edge's shift.", "With r²SCAN, VASP also relaxed the states that are stable or nearly so in a larger supercell, of 160 atoms whose images lie 16.1 Å apart, and corrected them likewise. That changed their energies by +0.05 eV at +5, −0.04 eV at +4, +0.01 eV at +3, +0.02 eV at +2, −0.01 eV at +1, −0.02 eV at 0, +0.05 eV at −1, −0.03 eV at −2 and −0.16 eV at −3. The results include those changes, while the structures and the relaxation that follows a capture are the first cell's. Any other charge takes the change of the nearest one that was repeated, or of that one's earlier structure where the larger cell chose another. Counting from the valence-band top, and with the structures that the larger cell chose, the first cell alone gave (+5/+3) at 1.12 eV; (+3/+1) at 2.66 eV; (+1/−1) at 2.90 eV; (−1/−3) at 3.60 eV. A still larger cell might move (−1/−3) by up to as much again, either way.", "The level (+5/+3) takes more than one electron at once (negative U), and there the charge +4 lies 0.85 eV higher. The level (+3/+1) takes more than one electron at once (negative U), and there the charge +2 lies 0.55 eV higher. The level (+1/−1) takes more than one electron at once (negative U), and there the charge 0 lies 0.24 eV higher. The level (−1/−3) takes more than one electron at once (negative U), and there the charge −2 lies 0.19 eV higher.", "At a charge of −3, it has 3 La at 2.70 to 2.82 Å and 2 O at 2.92 to 3.08 Å, and 2 O atoms have moved 2.6 to 3.1 Å away from it. At a charge of −1, it has 1 O at 1.94 Å, and 2 O atoms have moved 2.5 to 2.7 Å off their sites. At a charge of +1, it has 2 O at 1.86 Å. At a charge of +3, it has 3 O at 1.80 Å, and one La atom has moved 1.1 Å away from it. At a charge of +5, it has 4 O at 1.71 Å, and 2 O atoms have moved 1.0 Å towards it.", "At a charge of −1 the defect can capture a hole from the valence-band top, which frees 2.69 eV. The atoms then rearrange, by 16.5 amu^½ Å in mass-weighted distance, and give 1.30 eV to phonons, so the emission peaks at 1.38 eV. Of that relaxation, 0.31 eV is the correction for the cell's size, mostly for the ions' polarisation beyond it. The motion and its forces are only those within the cell. An atom moves by 1.5 Å or more, even to the nearest copy of the final structure. Any error in HSE06's gap passes into these energies. So this capture's relaxation probably includes a step from one well to another, which one pair of parabolas doesn't describe, and no phonon energy, Huang–Rhys factor, barrier or width is given. This capture is at the level (0/−1), 2.69 eV above the valence-band top and 2.24 eV below the conduction-band bottom. That isn't among the levels above, since the state at a charge of 0 misses being stable by 0.24 eV where it comes nearest. In that state, with one unpaired electron and 84% of the atoms' spin on one As, two O and one La, it has 2 O at 2.02 Å. The hole is taken from its band's edge, though by this method it first traps itself in this crystal, by 0.36 eV, which would lower the zero-phonon line by as much. In our tests of an earlier version of this method in GaN, emission peaks were 0.15 to 0.9 eV too low, or 4 to 26% of its gap.", "Much of the conduction-band bottom lies on La, whose 4f levels r²SCAN misplaces, so the defect's levels are less sure than usual. At a charge of +5 the correction for the cell's size is 3.1 eV. It takes the charge as a point, and hasn't been tested here at so high a charge, so what rests on that state is less sure than usual.", "With the Fermi level less than 1.70 eV above the valence-band top, or less than 0.58 eV below the conduction-band bottom, its energy is below zero, so it would form until it had pushed the Fermi level back.", "The size correction reaches 3.1 eV in the first supercell, so the energy at a charge of +5 and +4 is less sure. HSE06 often makes so wide a gap too narrow, by a few tenths of an eV or, in the widest, by over 2 eV, so levels may lie further from one edge or both than is given, and one just inside the true gap may be missed. The edges' error also passes into the formation energies of charged states, and of those with a shallow or localised carrier.", "The chemical potentials rest on energies at 0 K in r²SCAN, by our DFT code, of the elements, the host and any competing phases, each relaxed within its symmetry and searched for lower magnetic states in small cells. Those phases were picked from lists of known and predicted crystals by earlier calculations and learned potentials' estimates, so one may have been missed. Unmeasured cells that seem to be only the host with a little of the guest weren't counted."], "on HSE06": ["Our DFT code then relaxed the perfect cell and nine of the defect's structures in HSE06, on the same lattice. The perfect cell's atoms moved by up to 0.01 Å, which gained 0.01 eV, and the defect's structures were given the same moves beforehand. The valence-band top and the gap of 4.94 eV are HSE06's by our DFT code for the crystal's own cell, whose atoms were relaxed likewise, but on a k-mesh and with its symmetry kept. That widened the gap by 0.02 eV.", "At each structure's end our DFT code searched for a lower electronic state, with the net spin free. The atoms were held in that search, so it can miss a state that is lower only once they have moved. For the states that count it found none more than 0.03 eV lower.", "With r²SCAN, VASP also relaxed the states that are stable or nearly so in a larger supercell, of 160 atoms whose images lie 16.1 Å apart, and corrected them likewise. That changed their energies by +0.05 eV at +5, −0.04 eV at +4, +0.01 eV at +3, +0.02 eV at +2, −0.01 eV at +1, −0.02 eV at 0, +0.05 eV at −1, −0.03 eV at −2 and −0.16 eV at −3. HSE06 wasn't run in that cell, and its energies at those charges are given the same changes. A still larger cell might move a level by up to as much again, either way. Any other charge takes the change of the nearest one that was repeated, or of that one's earlier structure where the larger cell chose another.", "As the Fermi level rises through the gap, the defect's charge goes from +5 to +3, then +1, then −1, then −3. (+5/+3) lies 1.38 eV above the valence-band top and 3.56 eV below the conduction-band bottom. It takes more than one electron at once (negative U), and there the charge +4 lies 1.37 eV higher. (+3/+1) lies 2.70 eV above the valence-band top and 2.24 eV below the conduction-band bottom. It takes more than one electron at once (negative U), and there the charge +2 lies 0.59 eV higher. (+1/−1) lies 3.02 eV above the valence-band top and 1.92 eV below the conduction-band bottom. It takes more than one electron at once (negative U), and there the charge 0 lies 0.31 eV higher. (−1/−3) lies 3.59 eV above the valence-band top and 1.36 eV below the conduction-band bottom. It takes more than one electron at once (negative U), and there the charge −2 lies 0.25 eV higher.", "Counting from the valence-band top, the study from r²SCAN's energies, in HSE06's gap of 4.92 eV on r²SCAN's structure, has (+5/+3) at 1.10 eV; (+3/+1) at 2.65 eV; (+1/−1) at 2.93 eV; (−1/−3) at 3.50 eV.", "At a charge of −3, it has 3 La at 2.70 to 2.79 Å and 3 O at 2.90 to 3.29 Å, and 2 O atoms have moved 2.6 to 3.1 Å away from it. At a charge of −1, it has 1 O at 1.92 Å, and 2 O atoms have moved 2.6 to 2.7 Å off their sites. At a charge of +1, it has 2 O at 1.84 Å. At a charge of +3, it has 3 O at 1.77 Å, and one La atom has moved 1.1 Å away from it. At a charge of +5, it has 4 O at 1.69 Å, and 2 O atoms have moved 1.0 Å towards it.", "The defect's own relaxation in HSE06 gained 0.05 eV at +5, 0.09 eV at +4, 0.05 eV at +3, 0.03 eV at +2, 0.03 eV at +1, 0.02 eV at 0, 0.02 eV at −1, 0.02 eV at −2 and 0.03 eV at −3.", "The following capture's numbers are only for information, and aren't settled, since one of its two states isn't counted as stable. At a charge of −1 the defect can capture a hole from the valence-band top, which frees 2.71 eV. The atoms then rearrange, by 16.5 amu^½ Å in mass-weighted distance, and give 1.47 eV to phonons, so the emission peaks at 1.25 eV. Of that relaxation, 0.33 eV is the correction for the cell's size, mostly for the ions' polarisation beyond it. The motion and its forces are only those within the cell. An atom moves by 1.5 Å or more, even to the nearest copy of the final structure. Any error in HSE06's gap passes into these energies. So this capture's relaxation probably includes a step from one well to another, which one pair of parabolas doesn't describe, and no phonon energy, Huang–Rhys factor, barrier or width is given. This capture is at the level (0/−1), 2.71 eV above the valence-band top and 2.23 eV below the conduction-band bottom. That isn't among the levels above, since the state at a charge of 0 misses being stable by 0.31 eV where it comes nearest. In that state, with one unpaired electron and 39% of the atoms' spin on one As, it has 2 O at 2.00 Å.", "Much of the conduction-band bottom lies on La, whose 4f levels r²SCAN misplaces, so the defect's levels are less sure than usual. At a charge of +5 the correction for the cell's size is 2.3 eV. It takes the charge as a point, and hasn't been tested here at so high a charge, so what rests on that state is less sure than usual.", "HSE06 often makes so wide a gap too narrow, by a few tenths of an eV or, in the widest, by over 2 eV, so levels may lie further from one edge or both than is given, and one just inside the true gap may be missed."], "on DD-RSH-CAM": ["Our DFT code then relaxed the perfect cell and nine of the defect's structures in DD-RSH-CAM, on the same lattice. The perfect cell's atoms moved by up to 0.01 Å, which gained 0.02 eV, and the defect's structures were given the same moves beforehand. The valence-band top and the gap of 6.22 eV are DD-RSH-CAM's by our DFT code for the crystal's own cell, whose atoms were relaxed likewise, but on a k-mesh and with its symmetry kept. That widened the gap by 0.03 eV. DD-RSH-CAM's share of exact exchange falls from 100% at short range to 25% at long range, which is the inverse of the crystal's electronic permittivity, and is half way between at 0.4 Å.", "At each structure's end our DFT code searched for a lower electronic state, with the net spin free. The atoms were held in that search, so it can miss a state that is lower only once they have moved. For the states that count it found none more than 0.03 eV lower.", "With r²SCAN, VASP also relaxed the states that are stable or nearly so in a larger supercell, of 160 atoms whose images lie 16.1 Å apart, and corrected them likewise. That changed their energies by +0.05 eV at +5, −0.04 eV at +4, +0.01 eV at +3, +0.02 eV at +2, −0.01 eV at +1, −0.02 eV at 0, +0.05 eV at −1, −0.03 eV at −2 and −0.16 eV at −3. DD-RSH-CAM wasn't run in that cell, and its energies at those charges are given the same changes. A still larger cell might move a level by up to as much again, either way. Any other charge takes the change of the nearest one that was repeated, or of that one's earlier structure where the larger cell chose another.", "As the Fermi level rises through the gap, the defect's charge goes from +5 to +3, then +1, then −1, then −3. (+5/+3) lies 2.57 eV above the valence-band top and 3.65 eV below the conduction-band bottom. It takes more than one electron at once (negative U), and there the charge +4 lies 1.76 eV higher. (+3/+1) lies 3.67 eV above the valence-band top and 2.55 eV below the conduction-band bottom. It takes more than one electron at once (negative U), and there the charge +2 lies 0.64 eV higher. (+1/−1) lies 3.95 eV above the valence-band top and 2.26 eV below the conduction-band bottom. It takes more than one electron at once (negative U), and there the charge 0 lies 0.40 eV higher. (−1/−3) lies 4.52 eV above the valence-band top and 1.69 eV below the conduction-band bottom. It takes more than one electron at once (negative U), and there the charge −2 lies 0.28 eV higher.", "Counting from the valence-band top, the study from r²SCAN's energies, in HSE06's gap of 4.9 eV, has (+5/+3) at 1.10 eV; (+3/+1) at 2.65 eV; (+1/−1) at 2.93 eV; (−1/−3) at 3.50 eV. That puts (+5/+3) 3.83 eV, (+3/+1) 2.28 eV, (+1/−1) 2.00 eV and (−1/−3) 1.43 eV below HSE06's conduction-band bottom.", "At a charge of −3, it has 3 La at 2.71 to 2.81 Å and 3 O at 2.90 to 3.29 Å, and 2 O atoms have moved 2.6 to 3.1 Å away from it. At a charge of −1, it has 1 O at 1.89 Å, and 2 O atoms have moved 2.6 to 2.7 Å off their sites. At a charge of +1, it has 2 O at 1.81 Å. At a charge of +3, it has 3 O at 1.75 Å, and one La atom has moved 1.0 Å away from it. At a charge of +5, it has 4 O at 1.67 Å, and 2 O atoms have moved 1.0 Å towards it.", "The defect's own relaxation in DD-RSH-CAM gained 0.18 eV at +5, 0.27 eV at +4, 0.16 eV at +3, 0.11 eV at +2, 0.09 eV at +1, 0.04 eV at 0, 0.06 eV at −1, 0.05 eV at −2 and 0.05 eV at −3.", "The following capture's numbers are only for information, and aren't settled, since one of its two states isn't counted as stable. At a charge of −1 the defect can capture a hole from the valence-band top, which frees 3.56 eV. The atoms then rearrange, by 16.6 amu^½ Å in mass-weighted distance, and give 1.46 eV to phonons, so the emission peaks at 2.09 eV. Of that relaxation, 0.34 eV is the correction for the cell's size, mostly for the ions' polarisation beyond it. The motion and its forces are only those within the cell. An atom moves by 1.5 Å or more, even to the nearest copy of the final structure. Any error in DD-RSH-CAM's gap passes into these energies. So this capture's relaxation probably includes a step from one well to another, which one pair of parabolas doesn't describe, and no phonon energy, Huang–Rhys factor, barrier or width is given. This capture is at the level (0/−1), 3.56 eV above the valence-band top and 2.66 eV below the conduction-band bottom. That isn't among the levels above, since the state at a charge of 0 misses being stable by 0.40 eV where it comes nearest. In that state, with one unpaired electron and 38% of the atoms' spin on one As, it has 2 O at 1.98 Å.", "Much of the conduction-band bottom lies on La, whose 4f levels r²SCAN misplaces, so the defect's levels are less sure than usual. At a charge of +5 the correction for the cell's size is 2.3 eV. It takes the charge as a point, and hasn't been tested here at so high a charge, so what rests on that state is less sure than usual.", "In our tests on oxides of Zn, Cd or main-group metals, DD-RSH-CAM's gap was usually wider than the measured one, in nine of them by 0.7 eV on average. So this gap may be too wide, and levels may lie nearer one edge or both than is given."]}, "run_times": ["HSE06 single point, with a search for lower states, in our DFT code (80 atoms): 20 s on one H100.", "HSE06 relaxation, with a search for lower states, in our DFT code (80 atoms): 20 s on one H100.", "HSE06 band edges of the host in our DFT code (40 atoms): 65 s on 16 vCPUs (Intel Xeon).", "HSE06 relaxation of the host's own cell in our DFT code (40 atoms): 213 s on 8 vCPUs (Intel Xeon).", "HSE06 band edges of the host in our DFT code (40 atoms): 107 s on 8 vCPUs (AMD EPYC).", "HSE06 relaxation, with a search for lower states, in our DFT code, 10 runs (81 atoms): 783 to 6,079 s each on 8 vCPUs (AMD EPYC, Intel Xeon).", "DD-RSH-CAM single point, with a search for lower states, in our DFT code, 2 runs (80 to 81 atoms): 868 to 1,819 s each on 8 vCPUs (AMD EPYC, Intel Xeon).", "DD-RSH-CAM relaxation, with a search for lower states, in our DFT code, 11 runs (80 to 81 atoms): 792 to 10,494 s each on 8 vCPUs (AMD EPYC, Intel Xeon).", "DD-RSH-CAM band edges of the host in our DFT code (40 atoms): 56 s on 16 vCPUs (AMD EPYC).", "DD-RSH-CAM relaxation of the host's own cell in our DFT code (40 atoms): 200 s on 8 vCPUs (AMD EPYC).", "DD-RSH-CAM band edges of the host in our DFT code (40 atoms): 292 s on 8 vCPUs (Intel Xeon).", "HSE06 single point, with a search for lower states, in our DFT code (81 atoms): 1,082 s on 8 vCPUs (AMD EPYC).", "HSE06 single point of a reference in our DFT code (2 atoms): 57 s on 8 vCPUs (AMD EPYC).", "r²SCAN single point, with a search for lower states, in our DFT code, 6 runs (80 to 81 atoms): 93 to 366 s each on 8 vCPUs (AMD EPYC, Intel Xeon).", "r²SCAN single point of a reference in our DFT code (2 atoms): 6 s on 8 vCPUs (AMD EPYC).", "G₀W₀ of the host in our DFT code (40 atoms): 53 s on 16 vCPUs (AMD EPYC).", "G₀W₀ of a doped supercell in our DFT code, 5 runs (81 atoms): 115 to 477 s each on 16 vCPUs (AMD EPYC)."]}